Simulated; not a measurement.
{"formula": "CaGeVO5", "space_group": "C2/c", "property": "magnetic ground state among collinear orders", "method": {"name": "r²SCAN+U (U = 1 eV on V)", "program": "dft", "known_error": "On oxides and halides with a U in our tests, it told rightly whether a magnet has a net moment or is an antiferromagnet in 158 of 184, missed measured ordered moments by 0.3 μB on average, and gave an order to 10 of 11 that really have none. Its competing phases and elements may have used any of our builds. Put on one zero, their energies agreed within 0.13 meV per atom in nine of ten, but about one magnetic run in fifty ended in another state."}, "notes": ["The moments are spins alone, and a site's is that within a sphere whose radius is about 0.4 of its atom's shortest bond.", "A label such as O1 counts that element's sites, in the structure's order.", "A U can give moments to a compound with one d electron that really has none, as it does the metal SrVO₃, and VO₂, whose ions really pair."], "caution": "Some of these results are doubtful; see the notes after them.", "values": {"magnetic_order": "antiferromagnetic", "kind_of_order_is_decided_in_this_method": true, "net_moment_μB_per_formula_unit": 0.0, "site_moments_μB": {"V": [0.8, -0.8], "O1": [0.08, -0.08]}, "list_of_orders": [{"order": "the ground state's order (spins opposed in none of the V–V pairs at 3.50 Å and all at 5.54 Å)", "energy_meV_per_magnetic_atom": -1.8}, {"order": "spins opposed in none of the V–V pairs at 3.50 Å and half at 5.54 Å", "energy_meV_per_magnetic_atom": -1.0}, {"order": "parallel spins", "energy_meV_per_magnetic_atom": 0}, {"order": "spins opposed in half of the V–V pairs at 3.50 Å and all at 5.54 Å", "energy_meV_per_magnetic_atom": 0.9}, {"order": "spins opposed in all of the V–V pairs at 3.50 Å and all at 5.54 Å", "energy_meV_per_magnetic_atom": 3.0}]}, "structure": {"cell": {"a": 6.646, "b": 8.853, "c": 7.005, "beta": 113.39}, "sites": [["Ca", "4e", 0, 0.3284, 0.25], ["Ge", "4e", 0, 0.6831, 0.25], ["V", "4a", 0, 0, 0], ["O", "4e", 0, 0.0596, 0.25], ["O", "8f", 0.1081, 0.2069, 0.6053], ["O", "8f", 0.1898, 0.4426, 0.9208]], "relaxed_in": "r²SCAN+U (U = 1 eV on V)", "starting_structure": "a calculated one from the Alexandria database"}, "ground_state": {"method": "r²SCAN+U", "program": "dft", "energy_above_hull_meV_per_atom": 13}, "notes_on_the_results": {"notes": ["By their coarse meshes of k-points, the list's energies can be several meV off.", "In a separate calculation of its elastic constants at 0 K, a strain lowered the structure's energy, so it came out mechanically unstable. These values are for it undistorted.", "Spins are parallel out to 3.50 Å, and opposed in all of the V–V pairs at 5.54 Å and in all at 5.80 Å. The spins form alternating (010) layers, 4.4 Å apart. The pairs that O bridges at over 140° are V–O–V at 3.50 Å (146°), all parallel.", "This is the lowest state found from ten collinear starts. The list's distances and energies, per V, are from rougher runs with fewer k-points, on the structure relaxed from parallel spins. With the full k-points, and relaxed only where that promised a gain, this state lies 1.8 meV per V below parallel spins. Relaxing this order promised next to no gain, so its structure is the one to which the parallel start relaxed. The list leaves out further states, from +2.0 up.", "The electrons with a U may settle in several states, and this is the lowest that a search found in this cell."]}}